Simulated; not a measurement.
{"formula": "Ba2Pt4CuGa3", "space_group": "P-4m2", "property": "relaxed structure and formation energy", "method": {"name": "r²SCAN", "program": "our DFT code", "known_error": "On alloys and other crystals with few anions or none in our tests, it missed measured formation enthalpies by 0.05 eV per atom and volumes by 1.5% on average. Its competing phases and elements may have used any of our builds. Put on one zero, their energies agreed within 0.13 meV per atom in nine of ten, but about one magnetic run in fifty ended in another state."}, "notes": ["A learned potential took the relaxation's first steps, and DFT finished it. No distortion of lower symmetry was looked for, except any that an order of spins or orbitals brings, so the crystal may be unstable against one.", "The values with spin–orbit coupling rest on a further run, with no atom moved. All the others leave it out. In our tests on six compounds, our DFT code and VASP differed by 0.01 eV per atom on average in the coupling's effect on the formation energy.", "The hull is built from a list of measured and predicted phases of these elements, in the same method. Most of those were relaxed by a learned potential and then loosely by DFT, which in a few left the potential's cell as it was.", "In our tests the cohesive energies of 22 transition metals missed by 0.4 eV per atom on average, and a compound carries its elements' errors in proportion.", "The states at the Fermi level are averaged over about 0.1 eV.", "A label such as Pt1 counts that element's sites, in the structure's order.", "The formation energy is relative to bcc Ba, fcc Pt, fcc Cu and α-Ga.", "Our list of phases has no other structure of this formula, so none was compared."], "values": {"formation_energy_eV_per_atom": -0.765, "energy_above_hull_meV_per_atom": 57, "cohesive_energy_eV_per_atom": 4.69, "band_gap_eV": 0.0, "states_at_fermi_level_per_eV_per_atom": 0.44, "unenhanced_sommerfeld_coefficient_mJ_per_K2_per_mol_of_atoms": 1.04, "density_g_per_cm3": 10.7, "volume_Å3_per_atom": 20.6, "magnetic_order": "none", "formation_energy_with_spin_orbit_eV_per_atom": -0.733, "band_gap_with_spin_orbit_eV": 0.0, "states_at_fermi_level_with_spin_orbit_per_eV_per_atom": 0.46, "dimensions_of_bonding": 3, "is_polar": false, "nearest_neighbours_Å": {"Pt–Ga": 2.55, "Pt–Cu": 2.6, "Ba–Pt": 3.39}, "neighbours": {"Ba": "8 Pt (4 at 3.39 and 4 at 3.43 Å), 2 Cu at 3.39 Å and 6 Ga (2 at 3.39 and 4 at 3.44 Å)", "Pt1 and Pt2": "4 Ga at 2.55 Å, 4 Pt at 3.16 Å and 4 Ba at 3.43 Å", "Pt3": "2 Cu at 2.60 Å, 3 Ga at 2.60 Å and 4 Ba at 3.39 Å", "Cu": "4 Pt at 2.60 Å, 4 Ga at 3.16 Å and 4 Ba at 3.39 Å", "Ga1": "4 Pt at 2.60 Å, 4 Cu at 3.16 Å and 4 Ba at 3.39 Å", "Ga2": "5 Pt (4 at 2.55 and 1 at 2.60 Å) and 4 Ba at 3.44 Å"}, "lowest_mixture_of_other_formulas": [{"formula": "BaPt2Ga2", "space_group": "P2_1/c", "share_of_atoms": 0.625, "formation_energy_eV_per_atom": -0.92, "structure_is_from": "the Materials Project"}, {"formula": "BaPt3Ga2", "space_group": "P6/mmm", "share_of_atoms": 0.15, "formation_energy_eV_per_atom": -0.895, "structure_is_from": "OQMD"}, {"formula": "Ba2Pt3", "space_group": "Cmce", "share_of_atoms": 0.125, "formation_energy_eV_per_atom": -0.903, "structure_is_from": "OQMD"}, {"formula": "Cu", "share_of_atoms": 0.1}], "energy_above_that_mixture_meV_per_atom": 57}, "structure": {"cell": {"a": 4.467, "c": 10.322}, "sites": [["Ba", "2g", 0, 0.5, 0.2528], ["Pt", "1a", 0, 0, 0], ["Pt", "1b", 0.5, 0.5, 0], ["Pt", "2g", 0, 0.5, 0.6283], ["Cu", "1c", 0.5, 0.5, 0.5], ["Ga", "1d", 0, 0, 0.5], ["Ga", "2g", 0, 0.5, 0.88]], "relaxed_in": "r²SCAN", "before_relaxation": {"source": "a calculated one from the Alexandria database", "space_group": "P-4m2", "cell": {"a": 4.531, "c": 10.365}, "sites": [["Ba", "2g", 0, 0.5, 0.2526], ["Pt", "1a", 0, 0, 0], ["Pt", "1b", 0.5, 0.5, 0], ["Pt", "2g", 0, 0.5, 0.6286], ["Cu", "1c", 0.5, 0.5, 0.5], ["Ga", "1d", 0, 0, 0.5], ["Ga", "2g", 0, 0.5, 0.8803]]}}, "notes_on_the_results": {"notes": ["No lower state came from starting with parallel or opposed spins."]}, "run_times": {"relaxation_and_ground_state": ["The learned potential PET-MAD, first guess at the structure, which DFT may not use (10 atoms): 13 s on 4 vCPUs (AMD EPYC).", "Our DFT code, r²SCAN single point, 12 runs (10 atoms): from 26 s (196 k-points, light settings) to 59 s (192 k-points, spin-polarised, light settings) on 4 vCPUs (Intel Xeon), summing to 8.2 min.", "Our DFT code, r²SCAN single point, 2 runs (20 atoms, spin-polarised, light settings): 59 s (98 k-points) and 92 s (128 k-points) on 16 vCPUs (Intel Xeon).", "Our DFT code, r²SCAN relaxation (10 atoms, 196 k-points, 5 steps): 10 s on 16 vCPUs (AMD EPYC).", "Our DFT code, r²SCAN single point with band energies (10 atoms, 256 k-points, bands at 121 k-points): 32 s on 16 vCPUs (Intel Xeon).", "Our DFT code, r²SCAN single point with density of states (10 atoms, 147 k-points, 1,176-point k-mesh for the density of states): 35 s on 16 vCPUs (Intel Xeon).", "Our DFT code, r²SCAN+SOC single point with density of states (10 atoms, 147 k-points, 1,176-point k-mesh for the density of states): 98 s on 16 vCPUs (Intel Xeon).", "Together these used 2.0 vCPU-hours."]}}